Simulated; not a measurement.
{"formula": "C6H12N2O5", "space_group": "C2/c", "property": "Bader charges", "method": {"name": "r²SCAN+rVV10, with Bader's analysis of the density", "program": "our DFT code", "known_error": "In our tests on over 100 crystals, our DFT code's and VASP's mean charges of an element differed by 0.01 e in the median, and by about 0.3 e at most, in perchlorates, where our DFT code's match a calculation with all the electrons."}, "notes": ["Sites are numbered by element in the order of the structure's list, and are given only where an element's atoms differ by 0.05 e or more.", "A Bader charge is not an oxidation state: in a salt it's usually smaller, and in an alloy it also counts how the atoms share the space.", "Our own script averages the atoms' charges, and gives any maximum of the density on a bond between two like atoms of a non-metal or metalloid to those atoms.", "The remaining notes are on the crystal's structure and ground state.", "In a crystal of molecules, the gap in r²SCAN+rVV10 was typically 35 to 45% narrower than by G₀W₀ in our tests."], "structure": {"cell": {"a": 13.913, "b": 4.997, "c": 11.844, "beta": 99.96}, "sites": [["C", "8f", 0.0658, 0.0659, 0.1999], ["C", "8f", 0.1438, 0.1086, 0.6666], ["C", "8f", 0.1634, 0.4596, 0.5409], ["H", "8f", 0.0256, 0.1712, 0.1249], ["H", "8f", 0.0494, 0.3863, 0.926], ["H", "8f", 0.1014, 0.2141, 0.2619], ["H", "8f", 0.1626, 0.2294, 0.9329], ["H", "8f", 0.1775, 0.2314, 0.7385], ["H", "8f", 0.2002, -0.013, 0.638], ["O", "4e", 0, 0.9054, 0.25], ["O", "8f", 0.1003, 0.2813, 0.5736], ["O", "8f", 0.2491, 0.4727, 0.5885], ["N", "8f", 0.1222, 0.3866, 0.9535]], "relaxed_in": "r²SCAN+rVV10", "starting_structure": "a measured one from the Crystallography Open Database"}, "values": {"mean_charges_e": {"C": 1.04, "H": 0.2, "O": -1.2, "N": -1.33}, "charges_of_unlike_sites_e": {"C1": 0.51, "C2": 0.45, "C3": 2.17, "H1": 0.03, "H2": 0.47, "H3": 0.05, "H4": 0.51, "H5": 0.07, "H6": 0.06, "O1": -1.12, "O2": -1.16, "O3": -1.28}, "mean_basin_volumes_Å3": {"C": 6.0, "H": 5.1, "O": 14.6, "N": 16.3}}, "ground_state": {"method": "r²SCAN+rVV10", "program": "our DFT code", "energy_above_hull_meV_per_atom": 166, "magnetic_order": "none"}, "notes_on_the_results": {"notes": ["The remaining notes are on the crystal's structure and ground state.", "Its volume ends 9% smaller than in the measured structure from which it began. The calculation leaves out thermal and zero-point expansion."]}, "run_times": {"this_property": ["Our DFT code, r²SCAN+rVV10 single point with Bader charges (50 atoms, 108 k-points): 18 s on 16 vCPUs (AMD EPYC)."]}}